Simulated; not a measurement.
{"formula": "YbB6", "space_group": "Pm-3m", "property": "the elastic constants, and the bulk, shear and Young's moduli, in a hybrid", "method": {"name": "small strains in a hybrid, starting from the crystal as relaxed in r²SCAN0", "program": "dft", "run_in": "r²SCAN0", "as_run": ["The DFT code strained the relaxed crystal in r²SCAN0. Its stresses are corrected for a coarse k-mesh by runs of r²SCAN. r²SCAN has next to no gap there, so that correction is rough. With unscreened exchange a metal's shear constants may be further off."], "in_general": "The crystal is strained slightly along each independent direction, in the hybrid that relaxed it and its own magnetic order. Each cell's atoms are relaxed on a coarse k-mesh, and r²SCAN's change of stress on a fine one corrects for that, except in a magnetic or correlated insulator, or where a strain nearly closes r²SCAN's gap. The moduli are Hill's means at 0 K. The DFT code relaxes the crystal and each strained cell's atoms, and gives the stresses. Our own scripts combine them and fit the constants."}, "caution": "Some of these results are doubtful; see the notes after them.", "structure": {"cell": {"a": 4.125}, "sites": [["Yb", "1a", 0, 0, 0], ["B", "6f", 0.2024, 0.5, 0.5]], "relaxed_in": "r²SCAN0", "starting_structure": "a calculated one from the Materials Project"}, "values": {"bulk_modulus_in_GPa": 159, "shear_modulus_in_GPa": 101, "Young's_modulus_in_GPa": 250}, "notes_on_the_results": {"notes": ["The DFT code strained the relaxed crystal in r²SCAN0. Its stresses are corrected for a coarse k-mesh by runs of r²SCAN. r²SCAN has next to no gap there, so that correction is rough. With unscreened exchange a metal's shear constants may be further off.", "Elastic constants in GPa (atoms relaxed under strains of about 2%): C₁₁ = 471, C₁₂ = 2.8, C₄₄ = 52.9.", "A polycrystal, by Hill's mean: bulk modulus 159 GPa, shear modulus 101 GPa, Young's modulus 250 GPa, Poisson's ratio 0.24. The crystal is so anisotropic that the mean is only a rough guide, since Reuss's and Voigt's bounds put the shear modulus between 76.6 and 125 GPa.", "With 500 k-points on the coarse mesh in place of 256, the bulk and shear moduli are 159 and 101 GPa, and single strains' stiffnesses move by up to 1%.", "Held at the hybrid's lattice and not its own, and with its atoms relaxed, r²SCAN gives a bulk modulus of 155 GPa and a shear modulus of 88.5 GPa."], "on_the_method": {"caveats": ["With 500 k-points on the coarse mesh in place of 256, the bulk and shear moduli are 159 and 101 GPa, and single strains' stiffnesses move by up to 1%."]}}, "run_times": {"this_calculation": ["r²SCAN relaxation in a fixed cell for the elastic constants, 3 runs (7 atoms, 16×16×16 k-mesh): from 14 s (3 steps) to 57 s (5 steps) on 16 vCPUs, summing to 97 s.", "r²SCAN0 relaxation in a fixed cell for the elastic constants, 2 runs (7 atoms, 256 k-points): 69 s (4 steps) and 81 s (5 steps) on 16 vCPUs (AMD EPYC).", "r²SCAN single point for the elastic constants, 4 runs (7 atoms): from 7 s (256 k-points) to 7 s (500 k-points) on 4 vCPUs (Intel Xeon), summing to 28 s.", "r²SCAN single point for the elastic constants, 2 runs (7 atoms, 16×16×16 k-mesh): 8 to 12 s each on 16 vCPUs (AMD EPYC).", "r²SCAN0 single point for the elastic constants, 2 runs (7 atoms, 500 k-points): 43 s to 2.9 min each on 16 vCPUs.", "Together these used 2.2 vCPU-hours."]}}